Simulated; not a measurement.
{"formula": "GdCo2B2C", "space_group": "I4/mmm", "property": "orbital make-up of the electronic states", "method": {"name": "r²SCAN, with Löwdin's projections of the states", "program": "our DFT code", "known_error": "In our tests on 61 crystals, our DFT code and VASP agreed within 0.05 eV on a centre and 1 point on a share nine times in ten, but another choice of orbitals often changes a share by 10 to 60% of itself, and typically moves a centre by 0.1 eV, or by 0.3 for an early metal's d and 0.7 for a metal's p."}, "notes": ["Our DFT code projects the states on free atoms' orbitals, made orthogonal by Löwdin's method, and our own script averages over energy, so counts and shares are approximate.", "A shell's centre is the mean energy of the middle 80% of its filled states, over all its element's atoms, and its marks are the means around their 10% and 90% points. Its count includes its share of the bonds, so a formally empty shell has one too.", "r²SCAN puts Gd's filled 4f states about 3 eV too high, and its empty ones too low.", "Energies are from the Fermi level, and states are counted down to −12 eV, or −17 for Gd 5d, B 2p and C 2p. A shell may have gaps between its marks, so its centre is a mean and needn't be a level. Weight in a distant band can pull a mark far out, and the centre too.", "Densities of states are of both spins, and are converged to about 5%, except beside narrow peaks and in dips. Those at the Fermi level are averaged over about 0.1 eV, so beside a steep edge they take in its tail.", "The rest of the states lies in shells that aren't named, such as most elements' outer s, or in no orbital, as between the atoms. Most metals' empty p shells aren't projected on, so their neighbours' counts and shares take in part of that weight.", "The d shell of Gd is wide enough to take in part of the neighbours' states, so its weight in the filled states and at the Fermi level can be too high.", "These states are calculated without spin–orbit coupling, which would split Gd 4f.", "The remaining notes are on the crystal's structure and ground state.", "r²SCAN puts the magnetic metals Cr, Fe and Co too low in energy beside many of their compounds, so one that has been made can seem unstable, most of all where that element is among its competing phases.", "r²SCAN can give a metal moments that are too large, or that the real one lacks, and can choose the wrong order."], "values": {"filled_shells": {"Gd 5d": {"electrons_per_atom": 2.0, "centre_eV": -3.7, "lower_mark_eV": null, "upper_mark_eV": -0.7}, "Gd 4f": {"electrons_per_atom": 7.1, "centre_eV": -4.45, "lower_mark_eV": -4.7, "upper_mark_eV": -4.2}, "Co 3d": {"electrons_per_atom": 7.8, "centre_eV": -2.06, "lower_mark_eV": -4.4, "upper_mark_eV": -0.6}, "B 2p": {"electrons_per_atom": 2.6, "centre_eV": -4.31, "lower_mark_eV": -8.2, "upper_mark_eV": -1.6}, "C 2p": {"electrons_per_atom": 3.3, "centre_eV": -4.48, "lower_mark_eV": -9.3, "upper_mark_eV": -0.9}}, "states_at_the_fermi_level_per_eV_per_atom": 0.37, "mean_states_per_eV_per_atom_in_ranges_from_the_fermi_level": {"−1.5 to 0 eV": 0.82, "−0.3 to 0 eV": 0.48, "0 to 0.3 eV": 0.41, "0 to 1.5 eV": 0.44}, "shares_at_the_fermi_level_percent": {"Co 3d": 74, "Gd 5d": 8, "B 2p": 7, "C 2p": 5, "Gd 4f": 1, "the rest": 5}, "states_at_the_fermi_level_per_eV_per_atom_of_its_element": {"Gd 5d": 0.19, "Gd 4f": 0.02, "Co 3d": 0.82, "B 2p": 0.08, "C 2p": 0.11}}, "structure": {"cell": {"a": 3.534, "c": 10.455}, "sites": [["Gd", "2a", 0, 0, 0], ["Co", "4d", 0, 0.5, 0.25], ["B", "4e", 0, 0, 0.3562], ["C", "2b", 0, 0, 0.5]], "relaxed_in": "r²SCAN", "starting_structure": "a calculated one from the Materials Project"}, "ground_state": {"method": "r²SCAN", "program": "our DFT code", "energy_above_hull_meV_per_atom": 41, "magnetic_order": "antiferromagnetic"}, "notes_on_the_results": {"notes": ["Part of Gd 5d lies far down, among the s bands, which pull its lower mark down to −11.0 eV, so that isn't given as a value.", "Within 1.5 eV of the Fermi level the density of states, per eV and atom and averaged over about 0.1 eV, is highest (1.30) at −1.15 eV. It stays above half of that from −1.98 to −0.48 eV, which reaches beyond those 1.5 eV. Within 1.5 eV of the Fermi level it is lowest (0.34) at +0.85 eV."]}, "run_times": {"this_property": ["Our DFT code, r²SCAN single point with density of states (12 atoms, 400 k-points, 2,527-point k-mesh for the density of states, spin-polarised): 86 s on 16 vCPUs (AMD EPYC)."]}}